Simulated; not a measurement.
{"formula": "SnBr2", "space_group": "Pnma", "property": "barrier to an ion's migration", "of": {"ion": "Sn", "charge": 2, "mechanism": "vacancy", "path": "the easiest"}, "method": {"name": "r²SCAN+rVV10 in a supercell, on paths from nudged elastic bands in the learned potential PET-MAD", "program": "The DFT code, with UPET 0.3.1 and ASE 3.30 for the paths", "known_error": "For doubly charged ions in crystals without moments we have compared only four barriers with measurements, which plain r²SCAN missed by 0.1 to 0.3 eV, three of them too low."}, "notes": ["The barrier is the least energy, above the lowest form of one isolated vacancy, at which the hops that were found join into an endless path. The energy to make the vacancy, its binding to other defects, and zero-point motion are left out.", "The potential's own figures and the size corrections come from structures that the learned potential PET-MAD relaxed and DFT didn't. The potential was trained on r²SCAN, and has no notion of charge.", "Each energy has its own size correction, for the strain between the defect and its periodic copies, which the potential finds in a cell of 288 atoms. By a sum over point charges, the charge's interaction with its copies makes the barrier too high by about 0.5 eV divided by the static permittivity, which wasn't calculated.", "Within one search, any second potential only recalculates the energies, with no atom moved, and its figures aren't given here.", "The search follows a limited number of forms and hops, and can miss a lower path.", "Fixed settings of the search for hops, unless a run says otherwise: BFGS relaxes the defect's forms to 0.015 eV/Å or for 150 steps, whichever comes first. Each hop is first relaxed halfway along, in up to 5 of the roomiest ways past the atoms in between. Only hops that may bear on a barrier, and a few more, get a band, by one of those ways. Another way gets one only if its middle lies below that band's top, so a lower way can be missed. A band starts with 5 to 9 images between its ends, and has springs of 1 eV/Å² and the improved tangent. FIRE moves it to 0.3 eV/Å or for 25 steps, and then, with its top image climbing and looser limits for the others, to 0.04 eV/Å or for 80 steps. A band that passes a resting place is split there. A top image that hasn't settled is then moved on its own, by BFGS. A hop is given up if its ends relax to other places, if over 0.12 eV/Å is left on its top image, or if an atom jumps over 2.2 Å between images. In a larger cell BFGS relaxes each form and saddle to 0.01 eV/Å or for 110 steps, with a saddle kept from moving along its unstable mode, or along its band if none is found. It counts as lost there if its fastest atom's distance to one of its 4 nearest neighbours changes by over 0.3 Å. Any band still running 120 minutes into the search is stopped, and so is any relaxation at 180 minutes.", "Fixed settings of the denser bands in PET-MAD: up to 12 hops that still have no saddle, and may decide the easiest path or the barrier that was asked for, get such bands from two starts, and keep the lower. Those have 7 to 35 images between their ends, whatever number the run has set, and springs of 5 eV/Å². FIRE moves them whole for up to 250 steps, and only then do their top images climb, by BFGS. They are given up 220 minutes into the search, and in this potential the search's other two limits on time are 180 minutes longer than usual.", "Fixed settings of DFT's correction of a hop: it takes up to 10 quasi-Newton steps, which start from the potential's force constants and move no atom over 0.2 Å. They end once the next is predicted to change the energy by under 0.02 eV, or 0.06 after the last that is allowed, and that change is added. A saddle whose first forces reach 0.15 eV/Å (rms) is also tested by a step off it, if any step is left.", "The values leave out spin–orbit coupling.", "The remaining notes are on the crystal's structure and ground state.", "The gap of a halide in r²SCAN+rVV10 is typically 25 to 35% too narrow, by our tests."], "structure": {"cell": {"a": 8.574, "b": 4.181, "c": 10.433}, "sites": [["Sn", "4c", 0.1246, 0.25, 0.1684], ["Br", "4c", 0.0118, 0.25, 0.6799], ["Br", "4c", 0.3334, 0.25, 0.4483]], "relaxed_in": "r²SCAN+rVV10", "starting_structure": "a calculated one from the Materials Project"}, "values": {"barrier_eV": 0.95, "path_crosses_the_crystal": "along b", "hops_calculated_in_DFT": [{"between": "two Sn sites", "length_Å": 4.18, "direction": "along b", "saddle_above_the_lowest_form_eV": 0.95}, {"between": "two Sn sites", "length_Å": 4.61, "direction": "in the ac plane", "saddle_above_the_lowest_form_eV": 1.06}], "neighbours_of_the_moving_ion": {"at_the_limiting_saddle": "4 Br at 2.69 to 2.98 Å", "nearest_other_atom_there": "Br at 3.20 Å", "nearest_Br_there_had_they_not_moved": "2.08 to 3.21 Å", "nearest_Br_when_it_is_on_its_lattice_site": "5 at 2.78 to 3.13 Å"}, "size_correction_in_the_barrier_eV": 0.15, "by_the_learned_potential_alone": {"barrier_eV": null, "energies_along_the_limiting_hop_without_size_correction_eV": [0.0, 0.14, 0.45, 0.68, 0.72, 0.7, 0.52, 0.16, 0.0], "limiting_hop_bows_by_Å": 1.0}}, "ground_state": {"method": "r²SCAN+rVV10", "program": "dft", "energy_above_hull_meV_per_atom": 0, "magnetic_order": "none"}, "notes_on_the_results": {"notes": ["The supercell has 48 atoms and repeats every 12.0 Å, with the crystal's lattice held. The vacancy is made by removing Sn²⁺, against a uniform background charge, so no polaron goes with it.", "On the potential's vacancy and saddle, r²SCAN+rVV10 found forces of 0.08 eV/Å (rms). Relaxing them in r²SCAN+rVV10 moved atoms by up to 0.08 Å. That took 1 step for the vacancy and 1 step for the saddle.", "Of 5 candidate hops, the potential has a finished band for 4. With no correction for the cell's size, it has the limiting hop's top at 0.72 eV. The lowest hops that this calculation left to the potential are one of 4.61 Å, with its top at 0.38 eV; one of 6.02 Å along ⟨122⟩, at 1.37 eV. Those with no finished band include one of 6.23 Å, whose roughly relaxed middle lies at 1.31 eV.", "No barrier is given for all three directions, since DFT didn't settle the saddle in 10 steps from the learned potential's structure.", "The potential's own barrier has no value, since the top of a hop that may decide the barrier changes from 0.38 to 1.46 eV between supercells of 48 and 288 atoms. Taken as they stand, its energies give 0.87 eV."]}, "run_times": {"this_property": ["The learned potential PET-MAD, relaxations and nudged elastic bands for a vacancy's hops, then single points of the smaller cell in PET-OMat (47 atoms, at least 4 paths, minima and saddles relaxed again with 287 atoms): 12 min on 16 vCPUs (AMD EPYC).", "The learned potential PET-MAD, finite-difference Hessian to precondition DFT's steps, 3 runs (47 atoms): 23 to 29 s each on 4 vCPUs (AMD EPYC), summing to 79 s.", "r²SCAN+rVV10 single point, 6 runs (47 atoms, 1 k-point, charged cell): 15 to 25 s each on 4 vCPUs (AMD EPYC), summing to 1.9 min.", "Together these used 3.5 vCPU-hours."]}}